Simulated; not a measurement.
{"material": "amorphous Si₇₆Al₁₇Zr₇ oxynitride with 73% N", "family": "silicate glasses and oxynitrides", "design": {"base": "Si", "second": "Al", "second_percent": 17, "third": "Zr", "third_percent": 7, "fourth": null, "fourth_percent": 0, "nitrogen": 73}, "nominal_atomic_percent": {"Al": 7.07, "N": 42.62, "O": 15.76, "Si": 31.63, "Zr": 2.91}, "method": "One cell of this glass, which learned potentials quenched from the melt and DFT then relaxed. One cell's values scatter about the glass's. Springs kept the hot anions from pairing. So fast a quench leaves more disorder than a real glass has, and the composition may really crystallise or unmix. VASP then calculated the cells in r²SCAN+rVV10 at one k-point, without spin. A cell counts as relaxed if no force is over 0.15 eV/Å. A learned potential proposes how the ions follow a strain or a field, and directions in which it slides are pinned. That can leave one cell's modulus a fifth too high. The moduli are Voigt's averages, an upper bound. Neighbours are counted within 1.32 times the cation's usual distance to its three nearest anions, and their means are over the cations. The mean bond length averages each kind of bond's median. The formation energy is from the elements' crystals and molecules, whose runs had their own cutoff and k-meshes, with no correction. The electrons' responses are plain r²SCAN's. The spectrum is of independent electrons on a finer mesh, with the empty bands raised by HSE06's shift. Tauc's line is fitted where α is 30,000 to 200,000 per cm, and no gap is given where it ends well below the cells' lowest transitions. The index is at 633 nm, from ε∞ in a finite field, with that spectrum's dispersion.", "check_against_measurements": {"summary": "Against measurements on dense films and bulk glasses of oxides and oxynitrides, this method's mean error, and its root-mean-square error in a change, were: density 1% low and 5% (45 cases); Young's modulus 18% low and 21% (29 cases); index 1% high and 3% (34 cases); dielectric constant κ 3% low and 37% (76 cases); Tauc gap 13% low and 23% (31 cases, and 1 with no value). Over amorphous materials of all sorts, they were 1% high and 2% for 50 bond lengths, and 1% high and 13% for 53 coordination numbers. No formation energy or thermal conductivity was compared.", "properties": {"density": {"bar": "met", "least_change_taken_as_resolved": "12%"}, "Young's modulus": {"bar": "missed, with an error in a change of 21% (23% among films), against a bar of 11% and 64% for predicting no change", "least_change_taken_as_resolved": "26%"}, "refractive index": {"bar": "missed, with an error in a change of 4.1% among films, against a bar of 3.5% and 19% for predicting no change", "least_change_taken_as_resolved": "7%"}, "dielectric constant κ": {"bar": "missed, with an error in a change of 37% (45% among films), against a bar of 15% and 90% for predicting no change", "least_change_taken_as_resolved": "45%"}, "Tauc gap": {"bar": "missed, with an error in a change of 23%, against a bar of 9% and 39% for predicting no change", "least_change_taken_as_resolved": "26%"}, "mean bond length": {"bar": "missed, with an error in a change of 2.7% among films, against a bar of 2% and 22% for predicting no change", "least_change_taken_as_resolved": "4%"}, "mean coordination number": {"bar": "missed, with an error in a change of 13% (15% among films), against a bar of 10% and 69% for predicting no change", "least_change_taken_as_resolved": "17%"}}}, "atoms_in_the_cell": {"Al": 7, "N": 43, "O": 16, "Si": 32, "Zr": 3}, "density_g_per_cm3": 3.264, "youngs_modulus_gpa": 199.841, "mean_coordination": 4.143, "mean_bond_length_angstrom": 1.79, "formation_energy_ev_per_atom": -1.635, "static_dielectric_constant": 9.622, "refractive_index": 2.01, "tauc_gap_ev": 3.457, "bulk_modulus_gpa": 132.303, "shear_modulus_gpa": 80.048, "electronic_dielectric_constant": 3.916, "hse06_gap_between_levels_at_gamma_ev": 3.407, "failures": [], "structure_from_the_learned_potential": {"cubic_cell_side_angstrom": 10.422, "positions_angstrom": {"Al": [[0.714, 0.571, 8.406], [4.999, 2.57, 5.572], [9.085, 3.779, 8.22], [4.446, 2.651, 8.542], [1.749, 3.191, 9.643], [6.301, 6.741, 2.788], [8.889, 5.455, 3.261]], "N": [[9.128, 1.625, 1.527], [0.119, 9.236, 0.36], [1.311, 7.029, 9.424], [7.215, 8.046, 1.477], [8.314, 3.355, 9.848], [6.636, 0.288, 3.062], [4.003, 1.303, 2.373], [5.559, 10.233, 0.745], [2.493, 7.737, 4.459], [2.191, 4.813, 3.298], [1.403, 2.328, 2.254], [3.51, 2.568, 6.784], [6.703, 5.68, 0.208], [10.017, 1.341, 4.237], [3.489, 2.227, 10.053], [6.184, 3.668, 6.489], [8.189, 0.583, 9.615], [0.136, 9.009, 5.248], [7.754, 7.273, 3.92], [7.792, 5.152, 7.875], [4.345, 9.067, 3.311], [0.007, 6.211, 4.384], [2.397, 7.801, 1.525], [1.397, 10.067, 2.917], [4.517, 6.335, 3.124], [7.407, 2.763, 4.145], [0.219, 2.099, 9.34], [1.549, 6.852, 6.656], [4.895, 3.574, 3.96], [5.235, 6.274, 8.124], [4.176, 8.105, 6.246], [0.892, 1.252, 6.69], [6.069, 3.022, 1.333], [9.181, 9.45, 2.848], [8.871, 7.326, 9.489], [3.445, 5.183, 5.621], [8.993, 2.88, 6.533], [3.325, 0.291, 5.38], [2.139, 4.451, 8.133], [9.938, 3.911, 3.288], [9.195, 6.507, 1.75], [8.912, 7.429, 6.7], [5.531, 4.045, 9.174]], "O": [[6.41, 6.904, 6.061], [2.525, 0.301, 8.2], [1.339, 4.336, 0.483], [8.467, 10.186, 6.512], [5.302, 1.116, 8.411], [8.163, 5.127, 5.175], [3.804, 6.053, 0.035], [6.157, 1.066, 5.724], [2.44, 0.012, 0.787], [10.378, 9.229, 8.117], [7.053, 5.027, 2.828], [6.215, 8.902, 7.977], [10.145, 5.354, 8.088], [3.643, 3.881, 1.592], [3.591, 8.462, 9.557], [1.118, 3.657, 5.529]], "Si": [[3.091, 6.838, 5.905], [2.583, 0.985, 6.663], [5.521, 7.676, 7.187], [1.285, 5.942, 8.105], [10.368, 10.077, 3.859], [1.395, 9.231, 1.4], [5.194, 5.73, 9.735], [7.892, 6.743, 5.48], [6.834, 3.903, 0.013], [4.379, 2.514, 1.144], [0.846, 7.443, 5.119], [10.402, 8.165, 9.572], [3.834, 4.91, 3.869], [9.565, 9.023, 6.622], [0.736, 4.715, 4.145], [2.549, 3.999, 6.546], [8.801, 6.42, 8.071], [8.602, 7.924, 2.604], [6.317, 3.568, 3.001], [2.034, 3.904, 1.859], [6.179, 4.847, 7.683], [5.097, 10.354, 2.386], [10.108, 2.307, 2.727], [2.337, 0.934, 2.253], [8.022, 6.812, 0.525], [10.349, 2.189, 5.728], [9.164, 1.913, 10.263], [7.702, 3.62, 5.665], [3.408, 7.638, 2.913], [2.769, 7.311, 10.329], [3.668, 9.188, 4.936], [7.034, 1.14, 4.366]], "Zr": [[7.102, 0.27, 7.958], [4.086, 10.377, 9.777], [7.805, 10.271, 1.241]]}}, "structure_relaxed_by_dft": {"cubic_cell_side_angstrom": 10.413, "positions_angstrom": {"Al": [[0.714, 0.556, 8.407], [5.005, 2.559, 5.57], [9.082, 3.779, 8.212], [4.436, 2.646, 8.538], [1.743, 3.192, 9.635], [6.296, 6.729, 2.775], [8.871, 5.442, 3.261]], "N": [[9.112, 1.622, 1.521], [0.145, 9.278, 0.324], [1.31, 7.026, 9.415], [7.195, 8.037, 1.479], [8.308, 3.353, 9.837], [6.63, 0.282, 3.071], [4.006, 1.313, 2.379], [5.56, 10.251, 0.745], [2.491, 7.724, 4.454], [2.184, 4.807, 3.3], [1.398, 2.325, 2.243], [3.512, 2.561, 6.786], [6.698, 5.676, 0.205], [10.009, 1.337, 4.23], [3.481, 2.235, 10.049], [6.18, 3.662, 6.489], [8.177, 0.585, 9.601], [0.139, 9.002, 5.236], [7.729, 7.278, 3.92], [7.785, 5.15, 7.864], [4.332, 9.058, 3.303], [10.411, 6.202, 4.392], [2.382, 7.788, 1.525], [1.398, 10.062, 2.912], [4.515, 6.323, 3.113], [7.403, 2.754, 4.151], [0.223, 2.099, 9.328], [1.55, 6.836, 6.651], [4.892, 3.564, 3.964], [5.217, 6.272, 8.124], [4.169, 8.105, 6.247], [0.9, 1.244, 6.686], [6.063, 3.024, 1.331], [9.181, 9.441, 2.826], [8.862, 7.333, 9.483], [3.442, 5.173, 5.611], [8.998, 2.889, 6.528], [3.34, 0.295, 5.372], [2.139, 4.443, 8.129], [9.93, 3.907, 3.282], [9.18, 6.501, 1.753], [8.909, 7.429, 6.69], [5.523, 4.043, 9.166]], "O": [[6.407, 6.902, 6.077], [2.527, 0.287, 8.193], [1.335, 4.343, 0.479], [8.461, 10.198, 6.48], [5.302, 1.122, 8.417], [8.144, 5.127, 5.158], [3.79, 6.031, 0.041], [6.17, 1.063, 5.742], [2.468, 0.007, 0.794], [10.363, 9.225, 8.099], [7.047, 5.015, 2.824], [6.212, 8.903, 7.98], [10.134, 5.358, 8.083], [3.635, 3.884, 1.605], [3.613, 8.434, 9.565], [1.123, 3.643, 5.523]], "Si": [[3.095, 6.826, 5.901], [2.586, 0.98, 6.655], [5.504, 7.676, 7.195], [1.286, 5.931, 8.101], [10.361, 10.066, 3.849], [1.4, 9.232, 1.394], [5.186, 5.722, 9.734], [7.881, 6.745, 5.474], [6.831, 3.9, 0.015], [4.374, 2.519, 1.146], [0.841, 7.433, 5.122], [10.394, 8.17, 9.561], [3.833, 4.897, 3.857], [9.55, 9.022, 6.603], [0.73, 4.709, 4.148], [2.555, 3.994, 6.541], [8.787, 6.422, 8.065], [8.586, 7.919, 2.608], [6.313, 3.55, 3.004], [2.022, 3.908, 1.861], [6.171, 4.849, 7.671], [5.09, 10.352, 2.392], [10.098, 2.303, 2.719], [2.346, 0.937, 2.261], [8.015, 6.807, 0.524], [10.339, 2.172, 5.727], [9.159, 1.908, 10.249], [7.698, 3.62, 5.664], [3.405, 7.625, 2.907], [2.759, 7.294, 10.327], [3.666, 9.175, 4.93], [7.053, 1.124, 4.379]], "Zr": [[7.089, 0.289, 7.928], [4.085, 10.36, 9.765], [7.775, 10.268, 1.23]]}}, "run_times": ["melt and quench on the learned potential PET-MAD-S 1.6 (with VASP's single points, to correct its pressure), 6 runs (101 to 103 atoms): 5,178 to 6,531 s each on 4 vCPUs (AMD EPYC).", "r²SCAN+rVV10 relaxation in VASP, 6 runs (101 to 103 atoms): 173 to 356 s each on 16 vCPUs (AMD EPYC).", "r²SCAN response to a field in VASP, 4 runs (101 atoms): 612 to 1,602 s each on 16 vCPUs (AMD EPYC, Intel Xeon).", "r²SCAN+rVV10 force constants in VASP, 4 runs (101 atoms): 291 to 607 s each on 16 vCPUs (AMD EPYC).", "r²SCAN+rVV10 elastic constants in VASP, 6 runs (101 to 103 atoms): 608 to 950 s each on 16 vCPUs (AMD EPYC, Intel Xeon).", "HSE06 levels in VASP, 4 runs (101 atoms): 140 to 213 s each on 16 vCPUs (AMD EPYC).", "r²SCAN optical spectrum in VASP, 4 runs (101 atoms): 253 to 866 s each on 16 vCPUs (AMD EPYC)."]}